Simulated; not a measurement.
{"formula": "Be2Ge2As3P", "space_group": "C2", "property": "band gap under pressure", "method": {"name": "r²SCAN, from cells of slightly less and more volume with the shape and atoms relaxed, at 0 K", "program": "dft", "known_error": "In our tests of r²SCAN on nine mostly stiff crystals without moments, the gap's dE/d ln V was on average 1.0 eV from the measured one and its dE/dP 7 meV per GPa, though a soft crystal's error per GPa can be many times that."}, "structure": {"cell": {"a": 11.985, "b": 5.35, "c": 5.342, "beta": 116.46}, "sites": [["Be", "4c", 0.1216, 0, 0.863], ["Ge", "4c", 0.1236, 0.4865, 0.379], ["As", "2a", 0, 0.7696, 0], ["As", "4c", 0.2501, 0.2428, 0.2199], ["P", "2b", 0, 0.2192, 0.5]], "relaxed_in": "r²SCAN", "starting_structure": "a calculated one from the Open Quantum Materials Database"}, "values": {"gap_slope_with_pressure_meV_per_GPa": -18.3, "gap_slope_with_log_volume_eV": 1.47, "least_direct_gap_slope_with_log_volume_eV": 1.84, "hydrostatic_bulk_modulus_GPa": 80.3}, "ground_state": {"method": "r²SCAN", "program": "dft", "energy_above_hull_meV_per_atom": 3, "band_gap_eV": 0.93, "magnetic_order": "none"}, "notes_on_the_results": {"notes": ["With 2% less and more volume (steps of 0.02 in ln V), and the shape and atoms relaxed, the pressure changes by +1.67 and −1.54 GPa, which is a bulk modulus of 80.3 GPa. Each 1% of volume changes a by 0.33%, b by 0.33% and c by 0.34%, and the angles too.", "The r²SCAN gap changes by −31 meV when squeezed and by +27 meV when stretched, so dE/d ln V is 1.47 eV and dE/dP is −18.3 meV per GPa.", "The least direct gap changes by −39 meV when squeezed and by +35 meV when stretched, so its dE/d ln V is 1.84 eV and its dE/dP is −22.9 meV per GPa.", "The remaining notes are on the crystal's structure and ground state.", "At its size, the gap in r²SCAN is typically 20 to 40% too narrow, by our tests, and can be under half the real one."]}, "run_times": {"this_property": ["r²SCAN relaxation in a fixed cell, 7 runs (8 atoms, 245 k-points): from 7 s (1 step) to 43 s (4 steps) on 16 vCPUs, summing to 2.4 min.", "r²SCAN single point with band energies, 3 runs (8 atoms, 128 k-points): from 14 s (bands at 45 k-points) to 20 s (bands at 79 k-points) on 4 vCPUs (AMD EPYC), summing to 52 s.", "Together these used 42 vCPU-minutes."]}}